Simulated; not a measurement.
{"series": "Fluorite oxides with 2 Y on cation sites and 1 anion vacancy, in a cell of 32 formula units, as a (001) film at -1% strain", "what_changes": "the host", "about": "These values are gathered from the members' own records, and the series may have further members that aren't given here. A pair of members is compared in the methods that have both. The methods disagree on it if two put it in opposite orders, each by more than any stated margin, and it's otherwise too close to tell if one is within that margin. Signs are counted likewise. A percentage is null where the mean size is within the margin. Agreement between methods doesn't show that they're right.", "quantities": [{"quantity": "the monoclinic (P2₁/c) phase's energy over that of the polar phase in the film's named orientation, in meV per formula unit", "methods_and_checks": ["DFT, from structures that the learned potential PET-MAD proposed. Each semilocal functional has its own relaxations, and any other method is a single point on those of r²SCAN+rVV10. A film is a bulk cell, strained from its own composition's stress-free polar phase. This phase takes its lowest orientation on that plane in r²SCAN+rVV10, while the polar one that it's set against isn't turned. The other methods mostly keep that orientation, which needn't be their lowest. The nearest checks against measurements follow, for r²SCAN+rVV10. The tetragonal phase's energy over the monoclinic's at 0 K, against the heats of that change in hot HfO2 and ZrO2: 28% too high on 2 values (mark 30%); the change is 98% off. This missed our marks. Whether the dopants with which one lab found a high remanent polarisation (Y, La, Sr, Ba, Nd, Sm and Er) favour polar over monoclinic HfO2, at 6.25%, more than those with a low one (Al, Ga, In, Mg, Co and Ni): 42 of 42 pairs go the right way. This met our marks. The order within either group wasn't tested. Which way HfO2's phases move with more Y, Sr, Ba, Mg or Ce, against experiment: 5 of 6 go the right way. This met our marks. The wrong one is Mg's."], "members": [{"member": "Hf0.5Zr0.5O2", "r²SCAN+rVV10": -15.2, "r²SCAN": -31.2, "PBEsol": -32.2, "LDA": -18.8, "HSE06": -39.8}, {"member": "HfO2", "r²SCAN+rVV10": -24.0, "r²SCAN": -38.7, "PBEsol": -39.0, "LDA": -27.9, "HSE06": -43.8}, {"member": "ZrO2", "r²SCAN+rVV10": -13.3, "r²SCAN": -28.6, "PBEsol": -30.3, "LDA": -15.8, "HSE06": -39.1}], "agreement": {"margin": 2.0, "all methods": {"on_each_member's_sign": {"agree": 3, "disagree": 0}, "on_each_pair's_order": {"agree": 2, "disagree": 0, "too_close_to_tell": 1}}, "r²SCAN against r²SCAN+rVV10": {"on_each_member's_sign": {"agree": 3, "disagree": 0}, "on_each_pair's_order": {"agree": 2, "disagree": 0, "too_close_to_tell": 1}, "mean_difference": -15.3, "mean_absolute_difference_as_percent_of_the_mean_size": 87.6, "mean_absolute_difference_in_changes_between_members_as_percent_of_their_mean_size": 12.1}, "PBEsol against r²SCAN+rVV10": {"on_each_member's_sign": {"agree": 3, "disagree": 0}, "on_each_pair's_order": {"agree": 2, "disagree": 0, "too_close_to_tell": 1}, "mean_difference": -16.3, "mean_absolute_difference_as_percent_of_the_mean_size": 93.3, "mean_absolute_difference_in_changes_between_members_as_percent_of_their_mean_size": 18.7}, "LDA against r²SCAN+rVV10": {"on_each_member's_sign": {"agree": 3, "disagree": 0}, "on_each_pair's_order": {"agree": 2, "disagree": 0, "too_close_to_tell": 1}, "mean_difference": -3.33, "mean_absolute_difference_as_percent_of_the_mean_size": 19.0, "mean_absolute_difference_in_changes_between_members_as_percent_of_their_mean_size": 13.1}, "HSE06 against r²SCAN+rVV10": {"on_each_member's_sign": {"agree": 3, "disagree": 0}, "on_each_pair's_order": {"agree": 2, "disagree": 0, "too_close_to_tell": 1}, "mean_difference": -23.4, "mean_absolute_difference_as_percent_of_the_mean_size": 133.7, "mean_absolute_difference_in_changes_between_members_as_percent_of_their_mean_size": 56.1}}}, {"quantity": "the tetragonal (P4₂/nmc) phase's energy over that of the polar phase in the film's named orientation, in meV per formula unit", "methods_and_checks": ["DFT, from structures that the learned potential PET-MAD proposed. Each semilocal functional has its own relaxations, and any other method is a single point on those of r²SCAN+rVV10. A film is a bulk cell, strained from its own composition's stress-free polar phase. This phase takes its lowest orientation on that plane in r²SCAN+rVV10, while the polar one that it's set against isn't turned. The other methods mostly keep that orientation, which needn't be their lowest. The nearest checks against measurements follow, for r²SCAN+rVV10. The tetragonal phase's energy over the monoclinic's at 0 K, against the heats of that change in hot HfO2 and ZrO2: 28% too high on 2 values (mark 30%); the change is 98% off. This missed our marks. Whether the dopants with which one lab found a high remanent polarisation (Y, La, Sr, Ba, Nd, Sm and Er) favour polar over monoclinic HfO2, at 6.25%, more than those with a low one (Al, Ga, In, Mg, Co and Ni): 42 of 42 pairs go the right way. This met our marks. The order within either group wasn't tested. Which way HfO2's phases move with more Y, Sr, Ba, Mg or Ce, against experiment: 5 of 6 go the right way. This met our marks. The wrong one is Mg's."], "members": [{"member": "Hf0.5Zr0.5O2", "r²SCAN+rVV10": 20.6, "r²SCAN": 25.7, "PBEsol": 19.3, "LDA": 4.3, "HSE06": 22.4}, {"member": "HfO2", "note": "Its own record lists a doubt. Of the Hf and Zr that could have eight bonds in the tetragonal cell, fewer keep them in r²SCAN (42%) than in r²SCAN+rVV10 (95%). So that cell has distorted there, and part of the difference between the functionals is one of structure.", "r²SCAN+rVV10": 43.1, "PBEsol": 39.6, "LDA": 28.9, "HSE06": 38.7}, {"member": "ZrO2", "r²SCAN+rVV10": -2.2, "r²SCAN": 3.9, "PBEsol": -1.7, "LDA": -20.6, "HSE06": 5.1}]}, {"quantity": "the best-oriented polar phase's energy over that of the polar phase in the film's named orientation, in meV per formula unit", "methods_and_checks": ["DFT, from structures that the learned potential PET-MAD proposed. Each semilocal functional has its own relaxations, and any other method is a single point on those of r²SCAN+rVV10. A film is a bulk cell, strained from its own composition's stress-free polar phase. This phase takes its lowest orientation on that plane in r²SCAN+rVV10, while the polar one that it's set against isn't turned. The other methods mostly keep that orientation, which needn't be their lowest. The nearest checks against measurements follow, for r²SCAN+rVV10. The tetragonal phase's energy over the monoclinic's at 0 K, against the heats of that change in hot HfO2 and ZrO2: 28% too high on 2 values (mark 30%); the change is 98% off. This missed our marks. Whether the dopants with which one lab found a high remanent polarisation (Y, La, Sr, Ba, Nd, Sm and Er) favour polar over monoclinic HfO2, at 6.25%, more than those with a low one (Al, Ga, In, Mg, Co and Ni): 42 of 42 pairs go the right way. This met our marks. The order within either group wasn't tested. Which way HfO2's phases move with more Y, Sr, Ba, Mg or Ce, against experiment: 5 of 6 go the right way. This met our marks. The wrong one is Mg's."], "members": [{"member": "Hf0.5Zr0.5O2", "r²SCAN+rVV10": 0.0, "r²SCAN": 0.0, "PBEsol": 0.0, "LDA": 0.0, "HSE06": 0.0}, {"member": "HfO2", "r²SCAN+rVV10": 0.0, "r²SCAN": 0.0, "PBEsol": 0.0, "LDA": 0.0, "HSE06": 0.0}, {"member": "ZrO2", "r²SCAN+rVV10": 0.0, "r²SCAN": 0.0, "PBEsol": 0.0, "LDA": 0.0, "HSE06": 0.0}], "agreement": {"margin": 2.0, "all methods": {"on_each_member's_sign": {"agree": 0, "disagree": 0, "too_close_to_tell": 3}, "on_each_pair's_order": {"agree": 0, "disagree": 0, "too_close_to_tell": 3}}, "r²SCAN against r²SCAN+rVV10": {"on_each_member's_sign": {"agree": 0, "disagree": 0, "too_close_to_tell": 3}, "on_each_pair's_order": {"agree": 0, "disagree": 0, "too_close_to_tell": 3}, "mean_difference": 0.0, "mean_absolute_difference_as_percent_of_the_mean_size": null, "mean_absolute_difference_in_changes_between_members_as_percent_of_their_mean_size": null}, "PBEsol against r²SCAN+rVV10": {"on_each_member's_sign": {"agree": 0, "disagree": 0, "too_close_to_tell": 3}, "on_each_pair's_order": {"agree": 0, "disagree": 0, "too_close_to_tell": 3}, "mean_difference": 0.0, "mean_absolute_difference_as_percent_of_the_mean_size": null, "mean_absolute_difference_in_changes_between_members_as_percent_of_their_mean_size": null}, "LDA against r²SCAN+rVV10": {"on_each_member's_sign": {"agree": 0, "disagree": 0, "too_close_to_tell": 3}, "on_each_pair's_order": {"agree": 0, "disagree": 0, "too_close_to_tell": 3}, "mean_difference": 0.0, "mean_absolute_difference_as_percent_of_the_mean_size": null, "mean_absolute_difference_in_changes_between_members_as_percent_of_their_mean_size": null}, "HSE06 against r²SCAN+rVV10": {"on_each_member's_sign": {"agree": 0, "disagree": 0, "too_close_to_tell": 3}, "on_each_pair's_order": {"agree": 0, "disagree": 0, "too_close_to_tell": 3}, "mean_difference": 0.0, "mean_absolute_difference_as_percent_of_the_mean_size": null, "mean_absolute_difference_in_changes_between_members_as_percent_of_their_mean_size": null}}}, {"quantity": "the polar phase's gap, in eV", "methods_and_checks": ["DFT, from structures that the learned potential PET-MAD proposed. Each semilocal functional has its own relaxations, and any other method is a single point on those of r²SCAN+rVV10. A film is a bulk cell, strained from its own composition's stress-free polar phase. The gap counts a defect's level. The nearest checks against measurements follow. The HSE06 gap, against a film of Hf0.5Zr0.5O2: 6% too high on 1 value (mark 10%). This met our marks."], "members": [{"member": "Hf0.5Zr0.5O2", "r²SCAN+rVV10": 3.8, "r²SCAN": 3.88, "PBEsol": 3.4, "LDA": 3.36, "HSE06": 4.91}, {"member": "HfO2", "r²SCAN+rVV10": 3.82, "r²SCAN": 3.91, "PBEsol": 3.42, "LDA": 3.37, "HSE06": 4.94}, {"member": "ZrO2", "r²SCAN+rVV10": 3.74, "r²SCAN": 3.81, "PBEsol": 3.35, "LDA": 3.33, "HSE06": 4.85}], "agreement": {"margin": 0.03, "all methods": {"on_each_member's_sign": {"agree": 3, "disagree": 0}, "on_each_pair's_order": {"agree": 1, "disagree": 0, "too_close_to_tell": 2}}, "r²SCAN against r²SCAN+rVV10": {"on_each_member's_sign": {"agree": 3, "disagree": 0}, "on_each_pair's_order": {"agree": 2, "disagree": 0, "too_close_to_tell": 1}, "mean_difference": 0.08, "mean_absolute_difference_as_percent_of_the_mean_size": 2.1, "mean_absolute_difference_in_changes_between_members_as_percent_of_their_mean_size": 25.0}, "PBEsol against r²SCAN+rVV10": {"on_each_member's_sign": {"agree": 3, "disagree": 0}, "on_each_pair's_order": {"agree": 2, "disagree": 0, "too_close_to_tell": 1}, "mean_difference": -0.397, "mean_absolute_difference_as_percent_of_the_mean_size": 10.5, "mean_absolute_difference_in_changes_between_members_as_percent_of_their_mean_size": 12.5}, "LDA against r²SCAN+rVV10": {"on_each_member's_sign": {"agree": 3, "disagree": 0}, "on_each_pair's_order": {"agree": 1, "disagree": 0, "too_close_to_tell": 2}, "mean_difference": -0.433, "mean_absolute_difference_as_percent_of_the_mean_size": 11.4, "mean_absolute_difference_in_changes_between_members_as_percent_of_their_mean_size": 50.0}, "HSE06 against r²SCAN+rVV10": {"on_each_member's_sign": {"agree": 3, "disagree": 0}, "on_each_pair's_order": {"agree": 2, "disagree": 0, "too_close_to_tell": 1}, "mean_difference": 1.11, "mean_absolute_difference_as_percent_of_the_mean_size": 29.4, "mean_absolute_difference_in_changes_between_members_as_percent_of_their_mean_size": 12.5}}}, {"quantity": "the barrier to uniform reversal by the tetragonal structure, in meV per formula unit", "methods_and_checks": ["DFT, from structures that the learned potential PET-MAD proposed. Each semilocal functional has its own relaxations, and any other method is a single point on those of r²SCAN+rVV10. A film is a bulk cell, strained from its own composition's stress-free polar phase. A barrier is its top over the starting state, so it leaves out the larger climb from any lower structure on the way. Barriers have no measured values. The nearest checks against measurements follow, for r²SCAN+rVV10. The steepest slope of a uniform reversal's energy against its polarisation, on the route where it's least, against the coercive fields along c of (111) HfO2 films with Ce, Y or Zr: 7.7 times as large on 5 values (mark 50%). This missed our marks. Films switch by nuclei and moving walls."], "members": [{"member": "Hf0.5Zr0.5O2", "r²SCAN+rVV10": 45.3, "r²SCAN": 46.1, "PBEsol": 42.3, "LDA": 37.5, "HSE06": 42.9}, {"member": "HfO2", "r²SCAN+rVV10": 69.7, "r²SCAN": 70.7, "PBEsol": 64.0, "LDA": 59.9, "HSE06": 63.8}, {"member": "ZrO2", "r²SCAN+rVV10": 31.8, "r²SCAN": 31.7, "PBEsol": 30.3, "LDA": 25.3, "HSE06": 30.7}], "agreement": {"margin": 2.0, "all methods": {"on_each_member's_sign": {"agree": 3, "disagree": 0}, "on_each_pair's_order": {"agree": 3, "disagree": 0}}, "r²SCAN against r²SCAN+rVV10": {"on_each_member's_sign": {"agree": 3, "disagree": 0}, "on_each_pair's_order": {"agree": 3, "disagree": 0}, "mean_difference": 0.567, "mean_absolute_difference_as_percent_of_the_mean_size": 1.3, "mean_absolute_difference_in_changes_between_members_as_percent_of_their_mean_size": 2.9}, "PBEsol against r²SCAN+rVV10": {"on_each_member's_sign": {"agree": 3, "disagree": 0}, "on_each_pair's_order": {"agree": 3, "disagree": 0}, "mean_difference": -3.4, "mean_absolute_difference_as_percent_of_the_mean_size": 6.9, "mean_absolute_difference_in_changes_between_members_as_percent_of_their_mean_size": 11.1}, "LDA against r²SCAN+rVV10": {"on_each_member's_sign": {"agree": 3, "disagree": 0}, "on_each_pair's_order": {"agree": 3, "disagree": 0}, "mean_difference": -8.03, "mean_absolute_difference_as_percent_of_the_mean_size": 16.4, "mean_absolute_difference_in_changes_between_members_as_percent_of_their_mean_size": 8.7}, "HSE06 against r²SCAN+rVV10": {"on_each_member's_sign": {"agree": 3, "disagree": 0}, "on_each_pair's_order": {"agree": 3, "disagree": 0}, "mean_difference": -3.13, "mean_absolute_difference_as_percent_of_the_mean_size": 6.4, "mean_absolute_difference_in_changes_between_members_as_percent_of_their_mean_size": 12.7}}}, {"quantity": "the barrier to uniform reversal across the cation planes, in meV per formula unit", "methods_and_checks": ["DFT, from structures that the learned potential PET-MAD proposed. Each semilocal functional has its own relaxations, and any other method is a single point on those of r²SCAN+rVV10. A film is a bulk cell, strained from its own composition's stress-free polar phase. A barrier is its top over the starting state, so it leaves out the larger climb from any lower structure on the way. Barriers have no measured values. The nearest checks against measurements follow, for r²SCAN+rVV10. The steepest slope of a uniform reversal's energy against its polarisation, on the route where it's least, against the coercive fields along c of (111) HfO2 films with Ce, Y or Zr: 7.7 times as large on 5 values (mark 50%). This missed our marks. Films switch by nuclei and moving walls."], "members": [{"member": "Hf0.5Zr0.5O2", "r²SCAN+rVV10": 146.8, "r²SCAN": 156.3, "PBEsol": 148.4, "LDA": 147.6, "HSE06": 173.5}, {"member": "HfO2", "r²SCAN+rVV10": 163.5, "r²SCAN": 173.1, "PBEsol": 162.5, "LDA": 156.4, "HSE06": 187.3}, {"member": "ZrO2", "r²SCAN+rVV10": 132.6, "r²SCAN": 142.3, "PBEsol": 136.1, "LDA": 136.1, "HSE06": 161.3}], "agreement": {"margin": 2.0, "all methods": {"on_each_member's_sign": {"agree": 3, "disagree": 0}, "on_each_pair's_order": {"agree": 3, "disagree": 0}}, "r²SCAN against r²SCAN+rVV10": {"on_each_member's_sign": {"agree": 3, "disagree": 0}, "on_each_pair's_order": {"agree": 3, "disagree": 0}, "mean_difference": 9.6, "mean_absolute_difference_as_percent_of_the_mean_size": 6.5, "mean_absolute_difference_in_changes_between_members_as_percent_of_their_mean_size": 0.6}, "PBEsol against r²SCAN+rVV10": {"on_each_member's_sign": {"agree": 3, "disagree": 0}, "on_each_pair's_order": {"agree": 3, "disagree": 0}, "mean_difference": 1.37, "mean_absolute_difference_as_percent_of_the_mean_size": 1.4, "mean_absolute_difference_in_changes_between_members_as_percent_of_their_mean_size": 14.6}, "LDA against r²SCAN+rVV10": {"on_each_member's_sign": {"agree": 3, "disagree": 0}, "on_each_pair's_order": {"agree": 3, "disagree": 0}, "mean_difference": -0.933, "mean_absolute_difference_as_percent_of_the_mean_size": 2.6, "mean_absolute_difference_in_changes_between_members_as_percent_of_their_mean_size": 34.3}, "HSE06 against r²SCAN+rVV10": {"on_each_member's_sign": {"agree": 3, "disagree": 0}, "on_each_pair's_order": {"agree": 3, "disagree": 0}, "mean_difference": 26.4, "mean_absolute_difference_as_percent_of_the_mean_size": 17.9, "mean_absolute_difference_in_changes_between_members_as_percent_of_their_mean_size": 15.9}}}, {"quantity": "the barrier on the lowest free path found, in meV per formula unit", "methods_and_checks": ["DFT, from structures that the learned potential PET-MAD proposed. Each semilocal functional has its own relaxations, and any other method is a single point on those of r²SCAN+rVV10. A film is a bulk cell, strained from its own composition's stress-free polar phase. A barrier is its top over the starting state, so it leaves out the larger climb from any lower structure on the way. On a free path the rows of atoms needn't reverse in step, so its barrier depends on the cell's size. The main method is r²SCAN+rVV10. The other methods have only the saddle that is highest in the main one. Barriers have no measured values. The nearest checks against measurements follow, for r²SCAN+rVV10. The steepest slope of a uniform reversal's energy against its polarisation, on the route where it's least, against the coercive fields along c of (111) HfO2 films with Ce, Y or Zr: 7.7 times as large on 5 values (mark 50%). This missed our marks. Films switch by nuclei and moving walls."], "members": [{"member": "Hf0.5Zr0.5O2", "r²SCAN+rVV10": 32.2, "r²SCAN": 31.5, "PBEsol": 29.8, "LDA": 33.2, "HSE06": 33.7}, {"member": "HfO2", "note": "Its own record lists a doubt. In PET-MAD the free path passes through a structure 39 meV per formula unit below both polar states. The barrier that is given counts from the start, and the climb out of that structure is larger.", "r²SCAN+rVV10": 32.9, "r²SCAN": 32.0, "PBEsol": 30.2, "LDA": 33.3, "HSE06": 33.7}, {"member": "ZrO2", "r²SCAN+rVV10": 26.7, "r²SCAN": 27.3, "PBEsol": 25.5, "LDA": 20.2, "HSE06": 26.5}], "agreement": {"margin": 2.0, "all methods": {"on_each_member's_sign": {"agree": 3, "disagree": 0}, "on_each_pair's_order": {"agree": 2, "disagree": 0, "too_close_to_tell": 1}}, "r²SCAN against r²SCAN+rVV10": {"on_each_member's_sign": {"agree": 3, "disagree": 0}, "on_each_pair's_order": {"agree": 2, "disagree": 0, "too_close_to_tell": 1}, "mean_difference": -0.333, "mean_absolute_difference_as_percent_of_the_mean_size": 2.4, "mean_absolute_difference_in_changes_between_members_as_percent_of_their_mean_size": 24.2}, "PBEsol against r²SCAN+rVV10": {"on_each_member's_sign": {"agree": 3, "disagree": 0}, "on_each_pair's_order": {"agree": 2, "disagree": 0, "too_close_to_tell": 1}, "mean_difference": -2.1, "mean_absolute_difference_as_percent_of_the_mean_size": 6.9, "mean_absolute_difference_in_changes_between_members_as_percent_of_their_mean_size": 24.2}, "LDA against r²SCAN+rVV10": {"on_each_member's_sign": {"agree": 3, "disagree": 0}, "on_each_pair's_order": {"agree": 2, "disagree": 0, "too_close_to_tell": 1}, "mean_difference": -1.7, "mean_absolute_difference_as_percent_of_the_mean_size": 8.6, "mean_absolute_difference_in_changes_between_members_as_percent_of_their_mean_size": 121.0}, "HSE06 against r²SCAN+rVV10": {"on_each_member's_sign": {"agree": 3, "disagree": 0}, "on_each_pair's_order": {"agree": 2, "disagree": 0, "too_close_to_tell": 1}, "mean_difference": 0.7, "mean_absolute_difference_as_percent_of_the_mean_size": 2.7, "mean_absolute_difference_in_changes_between_members_as_percent_of_their_mean_size": 27.4}}}, {"quantity": "the polarisation that reverses by the tetragonal structure, in μC/cm²", "methods_and_checks": ["DFT, from structures that the learned potential PET-MAD proposed. Each semilocal functional has its own relaxations, and any other method is a single point on those of r²SCAN+rVV10. A film is a bulk cell, strained from its own composition's stress-free polar phase. The nearest checks against measurements follow, for r²SCAN+rVV10. The polarisation by the tetragonal route, against spontaneous ones inferred from Y-doped HfO2 films: 12% off on 3 values (mark 20%). This met our marks. That polarisation, against √3 times the remanent one of (111) HfO2 films with Ce, Y or Zr: 2.1 times as large on 5 values (mark 20%); the changes are 46% off; 2 of 2 go the right way. This missed our marks. A remanent value counts only the part of a film that is polar and switches."], "members": [{"member": "Hf0.5Zr0.5O2", "r²SCAN+rVV10": 51.4, "r²SCAN": 50.0, "PBEsol": 51.9, "LDA": 53.2}, {"member": "HfO2", "r²SCAN+rVV10": 51.8, "r²SCAN": 50.3, "PBEsol": 52.2, "LDA": 53.9}, {"member": "ZrO2", "r²SCAN+rVV10": 50.8, "r²SCAN": 49.3, "PBEsol": 51.5, "LDA": 52.1}], "agreement": {"margin": 0.3, "all methods": {"on_each_member's_sign": {"agree": 3, "disagree": 0}, "on_each_pair's_order": {"agree": 2, "disagree": 0, "too_close_to_tell": 1}}, "r²SCAN against r²SCAN+rVV10": {"on_each_member's_sign": {"agree": 3, "disagree": 0}, "on_each_pair's_order": {"agree": 2, "disagree": 0, "too_close_to_tell": 1}, "mean_difference": -1.47, "mean_absolute_difference_as_percent_of_the_mean_size": 2.9, "mean_absolute_difference_in_changes_between_members_as_percent_of_their_mean_size": 10.0}, "PBEsol against r²SCAN+rVV10": {"on_each_member's_sign": {"agree": 3, "disagree": 0}, "on_each_pair's_order": {"agree": 2, "disagree": 0, "too_close_to_tell": 1}, "mean_difference": 0.533, "mean_absolute_difference_as_percent_of_the_mean_size": 1.0, "mean_absolute_difference_in_changes_between_members_as_percent_of_their_mean_size": 30.0}, "LDA against r²SCAN+rVV10": {"on_each_member's_sign": {"agree": 3, "disagree": 0}, "on_each_pair's_order": {"agree": 3, "disagree": 0}, "mean_difference": 1.73, "mean_absolute_difference_as_percent_of_the_mean_size": 3.4, "mean_absolute_difference_in_changes_between_members_as_percent_of_their_mean_size": 80.0}}}, {"quantity": "the polarisation that reverses across the cation planes, in μC/cm²", "methods_and_checks": ["DFT, from structures that the learned potential PET-MAD proposed. Each semilocal functional has its own relaxations, and any other method is a single point on those of r²SCAN+rVV10. A film is a bulk cell, strained from its own composition's stress-free polar phase. The nearest checks against measurements follow, for r²SCAN+rVV10. The polarisation by the tetragonal route, against spontaneous ones inferred from Y-doped HfO2 films: 12% off on 3 values (mark 20%). This met our marks. That polarisation, against √3 times the remanent one of (111) HfO2 films with Ce, Y or Zr: 2.1 times as large on 5 values (mark 20%); the changes are 46% off; 2 of 2 go the right way. This missed our marks. A remanent value counts only the part of a film that is polar and switches."], "members": [{"member": "Hf0.5Zr0.5O2", "r²SCAN+rVV10": 66.2, "r²SCAN": 67.1, "PBEsol": 66.2, "LDA": 66.7}, {"member": "HfO2", "r²SCAN+rVV10": 67.0, "r²SCAN": 67.9, "PBEsol": 66.9, "LDA": 67.1}, {"member": "ZrO2", "r²SCAN+rVV10": 66.0, "r²SCAN": 67.0, "PBEsol": 66.1, "LDA": 67.3}], "agreement": {"margin": 0.3, "all methods": {"on_each_member's_sign": {"agree": 3, "disagree": 0}, "on_each_pair's_order": {"agree": 1, "disagree": 0, "too_close_to_tell": 2}}, "r²SCAN against r²SCAN+rVV10": {"on_each_member's_sign": {"agree": 3, "disagree": 0}, "on_each_pair's_order": {"agree": 2, "disagree": 0, "too_close_to_tell": 1}, "mean_difference": 0.933, "mean_absolute_difference_as_percent_of_the_mean_size": 1.4, "mean_absolute_difference_in_changes_between_members_as_percent_of_their_mean_size": 10.0}, "PBEsol against r²SCAN+rVV10": {"on_each_member's_sign": {"agree": 3, "disagree": 0}, "on_each_pair's_order": {"agree": 2, "disagree": 0, "too_close_to_tell": 1}, "mean_difference": 0.0, "mean_absolute_difference_as_percent_of_the_mean_size": 0.1, "mean_absolute_difference_in_changes_between_members_as_percent_of_their_mean_size": 20.0}, "LDA against r²SCAN+rVV10": {"on_each_member's_sign": {"agree": 3, "disagree": 0}, "on_each_pair's_order": {"agree": 1, "disagree": 0, "too_close_to_tell": 2}, "mean_difference": 0.633, "mean_absolute_difference_as_percent_of_the_mean_size": 1.0, "mean_absolute_difference_in_changes_between_members_as_percent_of_their_mean_size": 120.0}}}]}